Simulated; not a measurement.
{"formula": "Ba2LaInTe4", "space_group": "P2/m", "property": "relaxed structure and formation energy", "method": {"name": "r²SCAN+rVV10", "program": "dft", "known_error": "On compounds with a large volume per atom in our tests, it missed measured formation enthalpies by 0.06 eV per atom and volumes by 1.7% on average. Its competing phases and elements may have used one too. Put on one zero, their energies agreed within 0.13 meV per atom in nine of ten, but about one magnetic run in fifty ended in another state."}, "notes": ["A learned potential took the relaxation's first steps, and DFT finished it. No distortion of lower symmetry was looked for, except any that an order of spins or orbitals brings, so the crystal may be unstable against one.", "The values with spin–orbit coupling rest on a further run, with no atom moved. All the others leave it out.", "The hull is built from a list of measured and predicted phases of these elements, in the same method. Most of those were relaxed by a learned potential and then loosely by DFT, which in a few left the potential's cell as it was.", "A label such as Ba1 counts that element's sites, in the structure's order.", "The formation energy is relative to bcc Ba, double hcp La, fcc In and trigonal Te.", "Our list of phases has no other structure of this formula, so none was compared."], "caution": "Some of these results are doubtful; see the notes after them.", "values": {"formation_energy_eV_per_atom": -1.624, "energy_above_hull_meV_per_atom": 97, "cohesive_energy_eV_per_atom": 4.29, "band_gap_eV": 0.19, "gap_is_direct": false, "least_direct_gap_eV": 0.74, "density_g_per_cm3": 5.48, "volume_Å3_per_atom": 39.37, "magnetic_order": "none", "formation_energy_with_spin_orbit_eV_per_atom": -1.617, "band_gap_with_spin_orbit_eV": 0.16, "least_direct_gap_with_spin_orbit_eV": 0.72, "dimensions_of_bonding": 3, "is_polar": false, "nearest_neighbours_Å": {"La–Te": 3.22, "In–Te": 3.35, "Ba–Te": 3.43}, "neighbours": {"Ba1": "6 Te (2 at 3.43 and 4 at 3.44 Å) [BaTe₆ octahedron, angles 87 to 93°]", "Ba2": "6 Te (4 at 3.53 and 2 at 3.55 Å) [BaTe₆ octahedron, angles 86 to 94°]", "La": "6 Te (2 at 3.22 and 4 at 3.29 Å) [LaTe₆ octahedron, angles 86 to 94°]", "In": "6 Te (2 at 3.35 and 4 at 3.39 Å) [InTe₆ octahedron, angles 83 to 97°]", "Te1": "2 La at 3.29 Å, 1 In at 3.35 Å and 3 Ba (1 at 3.43 and 2 at 3.53 Å)", "Te2": "1 La at 3.22 Å, 2 In at 3.39 Å and 3 Ba (2 at 3.44 and 1 at 3.55 Å)"}, "lowest_mixture_of_other_formulas": [{"formula": "BaTe", "space_group": "Fm-3m", "share_of_atoms": 0.5, "formation_energy_eV_per_atom": -2.114, "structure_is_from": "the Materials Project"}, {"formula": "LaInTe2", "space_group": "Amm2", "share_of_atoms": 0.5, "formation_energy_eV_per_atom": -1.328, "structure_is_from": "Alexandria"}], "energy_above_that_mixture_meV_per_atom": 97}, "structure": {"cell": {"a": 8.156, "b": 4.807, "c": 8.488, "beta": 108.87}, "sites": [["Ba", "1a", 0, 0, 0], ["Ba", "1f", 0, 0.5, 0.5], ["La", "1e", 0.5, 0.5, 0], ["In", "1g", 0.5, 0, 0.5], ["Te", "2m", 0.2714, 0, 0.764], ["Te", "2n", 0.2665, 0.5, 0.242]], "relaxed_in": "r²SCAN+rVV10", "before_relaxation": {"source": "a calculated one from the Alexandria database", "space_group": "P2/m", "cell": {"a": 8.23, "b": 4.855, "c": 8.563, "beta": 108.87}, "sites": [["Ba", "1a", 0, 0, 0], ["Ba", "1f", 0, 0.5, 0.5], ["La", "1e", 0.5, 0.5, 0], ["In", "1g", 0.5, 0, 0.5], ["Te", "2m", 0.2726, 0, 0.7657], ["Te", "2n", 0.2671, 0.5, 0.2402]]}}, "notes_on_the_results": {"notes": ["With a gap as narrow as this crystal's, r²SCAN+rVV10 can put the wrong valley lowest, as it does in Ge.", "Through its 6 Te, Ba1 shares edges with 6 Ba, 4 La and 2 In, and corners with 6 In. Through its 6 Te, Ba2 shares edges with 6 Ba, 2 La and 4 In, and corners with 6 La. Through its 6 Te, La shares edges with 6 Ba, 2 La and 4 In, and corners with 6 Ba. Through its 6 Te, In shares edges with 6 Ba, 4 La and 2 In, and corners with 6 Ba.", "No moments survive from a start with parallel spins.", "The band gap is indirect, from the zone-boundary point k = (0, 0, 0.5) to Γ. The least direct gap lies at a point near k = (0.19, 0, −0.43). Here k is in the reciprocal axes of the conventional cell.", "In r²SCAN+rVV10, a gap as narrow as this crystal's is often half the real one, or less."]}, "run_times": {"relaxation_and_ground_state": ["The learned potential PET-MAD, first guess at the structure, which DFT may not use (8 atoms): 10 s on 4 vCPUs (AMD EPYC).", "r²SCAN+rVV10 single point, 3 runs (8 atoms): from 12 s (36 k-points) to 22 s (128 k-points) on 4 vCPUs, summing to 51 s.", "r²SCAN+rVV10 relaxation, 2 runs (8 atoms): 14 s (54 k-points, 6 steps) and 15 s (120 k-points, 3 steps) on 16 vCPUs (AMD EPYC).", "r²SCAN+rVV10 single point with band energies, 2 runs (8 atoms, 80 k-points): 9 s (bands at 42 k-points) and 16 s (bands at 147 k-points) on 16 vCPUs (AMD EPYC).", "r²SCAN+rVV10 single point with band energies (8 atoms, 80 k-points, bands at 10 k-points): 15 s on 4 vCPUs (AMD EPYC).", "r²SCAN+rVV10+SOC single point with band energies (8 atoms, 36 k-points, bands at 13 k-points): 17 s on 16 vCPUs (AMD EPYC).", "Together these used 24 vCPU-minutes."]}}